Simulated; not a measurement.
{"material": "amorphous Zr₀.₆Ge₀.₄O₂ on Si", "family": "amorphous insulators on silicon, germanium and other cubic channels", "design": {"channel": "Si", "host": "Zr", "guest": "Ge", "share": 0.4, "nitrogen": 0}, "what": "one periodic stack of amorphous Zr₀.₆Ge₀.₄O₂ and Si(001), with two interfaces", "formula": "Zr24Ge16O96Si88", "method": "A stack is periodic, with two abrupt interfaces on Si(001), and has no native oxide, interlayer, hydrogen or fixed charge. The insulator has just enough extra anions to take the electrons of the faces' cut bonds. The insulator was melted and quenched between the faces by the learned potential PET-MAD, with every mass set to 25 u, under restraints that keep the channel whole, its back bonds free of anions, the anions apart and the film unpolarised. Then r²SCAN relaxed it for up to about eight steps at one k-point, with the channel's inner planes held, and lined up the two sides by the potentials at their atoms. The insulator's edges are medians over 6 cells of the glass alone, which PET-MAD quenched and r²SCAN relaxed. They are from PBE0 with 1/ε∞ of exact exchange, in one snapshot of PET-MAD's zero-point and 300 K vibrations. The channel's edges are HSE06's at r²SCAN's lattice, with the valence edge raised as spin–orbit coupling raises r²SCAN's. The code is our DFT code, but for the channel's lattice and spin–orbit shift and the glass's ε∞, which are VASP's.", "check_against_measurements": {"summary": "This method failed its check, against internal photoemission from one group on 12 channels and photoemission from seven groups on silicon. Between channels, a change in the insulator's conduction edge over the channel's valence edge was 0.68 eV off (root mean square), where 0.5 was allowed and predicting no change gives 0.70. A change of insulator was 0.69 eV off for electrons, against 0.64, and 0.87 for holes, against 0.92. Without silica, both were about twice as far off as predicting no change. Against internal photoemission, the conduction edges of insulators other than silica lay 0.5 eV too low on silicon, on average, and 0.5 eV too high on germanium. Barriers for holes were 0.7 eV too high on average, and Al₂O₃'s and HfO₂'s on silicon 0.9 to 2.3 eV too high. Nine of the alloy channels weren't compared, SiGe among them. The channel's gap, which the barrier for electrons subtracts, is unchecked, as are the density, the permittivity and the bonds.", "properties": {}}, "caveats": ["The potential feels no long-range field, and it sets where the ions near the interface end up, and so the interface's dipole. Melting eight pairs again in r²SCAN moved their mean barriers by up to 0.7 eV, and the standard errors leave that out.", "A stack has a gap if r²SCAN gives it over 0.3 eV at its one k-point. The others are averaged in, and the mean is unsound if they are the majority.", "By our own rule, a cell is partly crystallised if its cations' strongest Bragg peak is over half a perfect crystal's. Glassy ones have 0.15 to 0.4 of it, and some lie between.", "The hybrid's gaps of these glasses can miss those of real films by about 2 eV either way. Silica's is 9.9 eV against a measured 8.9 (Afanas'ev and Stesmans, 2000)."], "why_null": "On silicon, melts by this potential put the conduction edges of Al₂O₃, AlN and ZrO₂ 0.9 to 1.7 eV below those from internal photoemission, so such melts' barriers are left null where the cations are mostly Al or mostly Zr.", "against_photoemission": "This very pair wasn't compared. In the check's ZrO₂ on Si, the insulator's conduction edge over the channel's valence edge is 0.57 eV below the median of 3 series of measurements (whose values span 1.0 eV), and the barrier for holes is 0.30 eV above the median of 3 series of measurements (whose values span 0.6 eV). This design may miss by another amount.", "this_stack": {"electron_barrier_ev": null, "hole_barrier_ev": null, "r2scan_gap_at_one_k_point_ev": 0.028}, "mean_of_all_stacks": {"electron_barrier_ev": null, "hole_barrier_ev": null, "percent_with_a_gap": 60.0}, "partly_crystallised": false, "strongest_bragg_peak_of_the_cations": 0.367, "mean_atom_of_the_channel_faces": {"bonds_to_insulator_anions": 2.062, "bonds_to_insulator_cations": 0.0, "bonds_along_the_face": 0.0, "share_with_under_four_bonds": 0.0}, "largest_force_left_ev_angstrom": 0.092, "quench_ps": 13.8, "structure_from_learned_potential": {"lattice_angstrom": [[10.88, 0.0, 0.0], [0.0, 10.88, 0.0], [0.0, 0.0, 31.509]], "sites_fractional": [["Si", 0.9953, 0.9879, 0.4378], ["Si", 0.2784, 0.2917, 0.4365], ["Si", 0.0067, 0.5133, 0.4299], ["Si", 0.209, 0.7202, 0.4372], ["Si", 0.5078, 0.026, 0.4265], ["Si", 0.7097, 0.2319, 0.4385], ["Si", 0.4966, 0.5032, 0.4461], ["Si", 0.7094, 0.7186, 0.4341], ["Si", 0.1258, 0.376, 0.3893], ["Si", 0.365, 0.138, 0.3878], ["Si", 0.1135, 0.8652, 0.3899], ["Si", 0.3709, 0.6219, 0.395], ["Si", 0.6142, 0.3797, 0.3925], ["Si", 0.8653, 0.1219, 0.395], ["Si", 0.6201, 0.8737, 0.389], ["Si", 0.8646, 0.6261, 0.3889], ["Si", 0.9958, 0.2454, 0.3487], ["Si", 0.2442, 0.9973, 0.3477], ["Si", 0.993, 0.746, 0.345], ["Si", 0.2516, 0.5014, 0.3467], ["Si", 0.4995, 0.2536, 0.3456], ["Si", 0.7498, 0.9988, 0.347], ["Si", 0.4924, 0.7469, 0.3475], ["Si", 0.7452, 0.4947, 0.3468], ["Si", 0.125, 0.125, 0.3021], ["Si", 0.375, 0.375, 0.3021], ["Si", 0.125, 0.625, 0.3021], ["Si", 0.375, 0.875, 0.3021], ["Si", 0.625, 0.125, 0.3021], ["Si", 0.875, 0.375, 0.3021], ["Si", 0.625, 0.625, 0.3021], ["Si", 0.875, 0.875, 0.3021], ["Si", 0.0, 0.0, 0.259], ["Si", 0.25, 0.25, 0.259], ["Si", 0.0, 0.5, 0.259], ["Si", 0.25, 0.75, 0.259], ["Si", 0.5, 0.0, 0.259], ["Si", 0.75, 0.25, 0.259], ["Si", 0.5, 0.5, 0.259], ["Si", 0.75, 0.75, 0.259], ["Si", 0.125, 0.375, 0.2158], ["Si", 0.375, 0.125, 0.2158], ["Si", 0.125, 0.875, 0.2158], ["Si", 0.375, 0.625, 0.2158], ["Si", 0.625, 0.375, 0.2158], ["Si", 0.875, 0.125, 0.2158], ["Si", 0.625, 0.875, 0.2158], ["Si", 0.875, 0.625, 0.2158], ["Si", 0.0, 0.25, 0.1726], ["Si", 0.25, 0.0, 0.1726], ["Si", 0.0, 0.75, 0.1726], ["Si", 0.25, 0.5, 0.1726], ["Si", 0.5, 0.25, 0.1726], ["Si", 0.75, 0.0, 0.1726], ["Si", 0.5, 0.75, 0.1726], ["Si", 0.75, 0.5, 0.1726], ["Si", 0.125, 0.125, 0.1295], ["Si", 0.375, 0.375, 0.1295], ["Si", 0.125, 0.625, 0.1295], ["Si", 0.375, 0.875, 0.1295], ["Si", 0.625, 0.125, 0.1295], ["Si", 0.875, 0.375, 0.1295], ["Si", 0.625, 0.625, 0.1295], ["Si", 0.875, 0.875, 0.1295], ["Si", 0.0002, 0.0001, 0.0841], ["Si", 0.2535, 0.2477, 0.0882], ["Si", 0.9971, 0.4996, 0.086], ["Si", 0.2519, 0.7506, 0.087], ["Si", 0.5051, 0.9932, 0.087], ["Si", 0.7547, 0.2499, 0.0842], ["Si", 0.4997, 0.4986, 0.0875], ["Si", 0.7555, 0.7473, 0.0849], ["Si", 0.1313, 0.3757, 0.047], ["Si", 0.3752, 0.1168, 0.0473], ["Si", 0.1281, 0.8701, 0.0427], ["Si", 0.3822, 0.6289, 0.0453], ["Si", 0.6198, 0.3752, 0.0437], ["Si", 0.8886, 0.1339, 0.0379], ["Si", 0.6329, 0.8741, 0.0419], ["Si", 0.877, 0.6216, 0.0394], ["Si", 0.0565, 0.2344, 0.9964], ["Si", 0.2468, 0.0057, 0.001], ["Si", 0.0277, 0.7282, 0.9971], ["Si", 0.2367, 0.5207, 0.0062], ["Si", 0.5103, 0.2251, 0.0039], ["Si", 0.7331, 0.0282, 0.0001], ["Si", 0.5257, 0.7262, 0.0003], ["Si", 0.726, 0.5113, 0.9992], ["O", 0.1312, 0.6198, 0.9886], ["O", 0.8059, 0.2495, 0.5637], ["O", 0.7484, 0.6103, 0.8855], ["O", 0.4603, 0.7674, 0.957], ["Zr", 0.6839, 0.1214, 0.7387], ["Ge", 0.2313, 0.7414, 0.8565], ["Ge", 0.6231, 0.68, 0.8621], ["Zr", 0.2915, 0.0554, 0.5971], ["O", 0.5488, 0.1678, 0.7817], ["O", 0.0315, 0.6695, 0.7563], ["O", 0.3358, 0.8701, 0.5829], ["Zr", 0.1666, 0.3228, 0.8064], ["O", 0.4482, 0.4062, 0.6489], ["O", 0.1186, 0.0969, 0.6112], ["O", 0.1659, 0.4673, 0.7631], ["O", 0.106, 0.6145, 0.4483], ["Zr", 0.511, 0.5721, 0.6644], ["Zr", 0.6904, 0.7457, 0.7519], ["O", 0.582, 0.8881, 0.6413], ["O", 0.28, 0.4531, 0.9639], ["O", 0.9856, 0.7881, 0.9531], ["O", 0.9352, 0.7218, 0.5552], ["O", 0.482, 0.2671, 0.8728], ["O", 0.0434, 0.1714, 0.829], ["O", 0.7256, 0.3745, 0.8459], ["Zr", 0.8553, 0.2323, 0.8222], ["O", 0.7471, 0.1039, 0.8545], ["O", 0.6641, 0.2787, 0.6983], ["O", 0.3741, 0.547, 0.7183], ["O", 0.9803, 0.3868, 0.8085], ["Ge", 0.4215, 0.883, 0.9202], ["O", 0.9339, 0.4382, 0.4653], ["O", 0.3252, 0.8579, 0.8777], ["O", 0.3695, 0.0108, 0.7395], ["O", 0.9927, 0.5282, 0.9091], ["O", 0.0235, 0.013, 0.9109], ["O", 0.0137, 0.474, 0.5509], ["O", 0.6379, 0.1215, 0.6084], ["O", 0.0636, 0.9195, 0.7458], ["O", 0.246, 0.7826, 0.4814], ["O", 0.1126, 0.0789, 0.4486], ["O", 0.3938, 0.2746, 0.7213], ["Ge", 0.5811, 0.4856, 0.5471], ["O", 0.9977, 0.1911, 0.5207], ["O", 0.5656, 0.4365, 0.7639], ["O", 0.8373, 0.8547, 0.8824], ["O", 0.645, 0.7377, 0.8111], ["Zr", 0.0773, 0.1783, 0.8925], ["O", 0.7584, 0.9908, 0.9521], ["O", 0.6091, 0.6119, 0.44], ["O", 0.2598, 0.1699, 0.7878], ["O", 0.7364, 0.2819, 0.4855], ["O", 0.745, 0.0433, 0.5228], ["Zr", 0.8333, 0.8462, 0.5283], ["O", 0.7714, 0.4371, 0.9583], ["O", 0.2577, 0.7165, 0.8032], ["O", 0.7821, 0.5578, 0.7534], ["Ge", 0.4066, 0.4166, 0.7476], ["O", 0.4936, 0.7868, 0.5266], ["O", 0.6279, 0.9282, 0.7393], ["O", 0.3158, 0.9495, 0.961], ["O", 0.547, 0.0853, 0.69], ["O", 0.9637, 0.2857, 0.6327], ["Zr", 0.6056, 0.1616, 0.5468], ["O", 0.7034, 0.8343, 0.5761], ["O", 0.5527, 0.3338, 0.5643], ["O", 0.6039, 0.1255, 0.4477], ["Zr", 0.7639, 0.937, 0.6294], ["Ge", 0.9373, 0.9387, 0.7895], ["Ge", 0.3988, 0.1551, 0.7612], ["O", 0.3173, 0.9676, 0.6563], ["Ge", 0.0283, 0.4209, 0.6525], ["O", 0.5199, 0.5558, 0.8576], ["O", 0.7542, 0.7655, 0.4795], ["O", 0.4505, 0.0651, 0.5491], ["Zr", 0.4791, 0.8936, 0.6963], ["O", 0.5024, 0.0284, 0.9119], ["O", 0.2619, 0.1434, 0.9042], ["Zr", 0.87, 0.3911, 0.5233], ["O", 0.3673, 0.2051, 0.6236], ["O", 0.9662, 0.4224, 0.7038], ["O", 0.7782, 0.3031, 0.7638], ["O", 0.1787, 0.3488, 0.8691], ["O", 0.4111, 0.7191, 0.6422], ["O", 0.5758, 0.8202, 0.8882], ["O", 0.2331, 0.2587, 0.4853], ["O", 0.3012, 0.8038, 0.7132], ["Zr", 0.1627, 0.477, 0.9136], ["Ge", 0.3056, 0.3804, 0.6107], ["O", 0.0937, 0.8948, 0.6652], ["O", 0.365, 0.3903, 0.8009], ["Zr", 0.1959, 0.9967, 0.7106], ["Ge", 0.7032, 0.4182, 0.73], ["Zr", 0.9663, 0.4988, 0.7587], ["O", 0.5523, 0.7179, 0.7105], ["O", 0.0608, 0.295, 0.95], ["Ge", 0.9855, 0.8603, 0.9022], ["O", 0.3846, 0.3917, 0.4442], ["Ge", 0.0101, 0.1405, 0.6505], ["Ge", 0.8755, 0.1134, 0.5478], ["O", 0.4509, 0.2497, 0.9581], ["O", 0.1893, 0.4079, 0.6523], ["Zr", 0.7032, 0.9727, 0.8916], ["O", 0.6677, 0.5074, 0.6839], ["O", 0.8524, 0.8294, 0.7517], ["O", 0.1035, 0.1463, 0.6964], ["O", 0.5455, 0.5892, 0.5908], ["Zr", 0.9816, 0.7896, 0.7026], ["O", 0.0789, 0.7873, 0.8655], ["O", 0.1282, 0.6696, 0.6851], ["O", 0.6277, 0.6214, 0.9885], ["Zr", 0.3551, 0.8954, 0.5148], ["Zr", 0.2309, 0.7758, 0.6427], ["Zr", 0.5204, 0.7824, 0.5877], ["O", 0.6249, 0.1306, 0.9997], ["Ge", 0.1385, 0.1361, 0.4996], ["Zr", 0.221, 0.6543, 0.7444], ["O", 0.4998, 0.504, 0.4992], ["Zr", 0.5453, 0.3916, 0.8333], ["O", 0.9611, 0.5525, 0.6298], ["O", 0.9107, 0.2785, 0.8856], ["O", 0.8705, 0.0636, 0.6623], ["Zr", 0.8334, 0.4501, 0.898], ["O", 0.1598, 0.6777, 0.5951], ["O", 0.7384, 0.5046, 0.5388], ["O", 0.8401, 0.0782, 0.773], ["Ge", 0.4146, 0.1731, 0.91], ["O", 0.2521, 0.6101, 0.8868], ["O", 0.4268, 0.9701, 0.4637], ["O", 0.8321, 0.8042, 0.6651], ["O", 0.9469, 0.9353, 0.4825], ["O", 0.144, 0.1129, 0.9931], ["O", 0.2117, 0.0329, 0.5326], ["Ge", 0.0208, 0.6086, 0.5809], ["O", 0.9014, 0.9834, 0.5792], ["Zr", 0.5405, 0.2262, 0.6501]]}, "structure_after_r2scan": {"lattice_angstrom": [[10.88, 0.0, 0.0], [0.0, 10.88, 0.0], [0.0, 0.0, 31.509]], "sites_fractional": [["Si", 0.0026, 0.9923, 0.4366], ["Si", 0.2855, 0.2935, 0.4345], ["Si", 0.0141, 0.5149, 0.4288], ["Si", 0.2151, 0.7234, 0.4358], ["Si", 0.5133, 0.0287, 0.4257], ["Si", 0.7179, 0.2345, 0.4368], ["Si", 0.5023, 0.5067, 0.4444], ["Si", 0.7154, 0.7204, 0.4322], ["Si", 0.1303, 0.376, 0.388], ["Si", 0.3679, 0.1381, 0.3868], ["Si", 0.1185, 0.8674, 0.3884], ["Si", 0.3727, 0.6261, 0.392], ["Si", 0.622, 0.3788, 0.3896], ["Si", 0.8707, 0.1243, 0.3932], ["Si", 0.6237, 0.8757, 0.388], ["Si", 0.87, 0.6267, 0.3879], ["Si", 0.999, 0.2473, 0.3479], ["Si", 0.2469, 0.9993, 0.347], ["Si", 0.996, 0.7475, 0.3446], ["Si", 0.2534, 0.5022, 0.3459], ["Si", 0.5008, 0.2542, 0.345], ["Si", 0.7521, 0.0007, 0.3465], ["Si", 0.4965, 0.7494, 0.3468], ["Si", 0.7489, 0.4983, 0.3459], ["Si", 0.125, 0.125, 0.3021], ["Si", 0.375, 0.375, 0.3021], ["Si", 0.125, 0.625, 0.3021], ["Si", 0.375, 0.875, 0.3021], ["Si", 0.625, 0.125, 0.3021], ["Si", 0.875, 0.375, 0.3021], ["Si", 0.625, 0.625, 0.3021], ["Si", 0.875, 0.875, 0.3021], ["Si", 0.0, 0.0, 0.259], ["Si", 0.25, 0.25, 0.259], ["Si", 0.0, 0.5, 0.259], ["Si", 0.25, 0.75, 0.259], ["Si", 0.5, 0.0, 0.259], ["Si", 0.75, 0.25, 0.259], ["Si", 0.5, 0.5, 0.259], ["Si", 0.75, 0.75, 0.259], ["Si", 0.125, 0.375, 0.2158], ["Si", 0.375, 0.125, 0.2158], ["Si", 0.125, 0.875, 0.2158], ["Si", 0.375, 0.625, 0.2158], ["Si", 0.625, 0.375, 0.2158], ["Si", 0.875, 0.125, 0.2158], ["Si", 0.625, 0.875, 0.2158], ["Si", 0.875, 0.625, 0.2158], ["Si", 0.0, 0.25, 0.1726], ["Si", 0.25, 0.0, 0.1726], ["Si", 0.0, 0.75, 0.1726], ["Si", 0.25, 0.5, 0.1726], ["Si", 0.5, 0.25, 0.1726], ["Si", 0.75, 0.0, 0.1726], ["Si", 0.5, 0.75, 0.1726], ["Si", 0.75, 0.5, 0.1726], ["Si", 0.125, 0.125, 0.1295], ["Si", 0.375, 0.375, 0.1295], ["Si", 0.125, 0.625, 0.1295], ["Si", 0.375, 0.875, 0.1295], ["Si", 0.625, 0.125, 0.1295], ["Si", 0.875, 0.375, 0.1295], ["Si", 0.625, 0.625, 0.1295], ["Si", 0.875, 0.875, 0.1295], ["Si", 0.0002, 0.9998, 0.0837], ["Si", 0.2538, 0.2472, 0.0878], ["Si", 0.9975, 0.4992, 0.0858], ["Si", 0.2515, 0.7509, 0.0865], ["Si", 0.5055, 0.9926, 0.0867], ["Si", 0.7545, 0.2493, 0.084], ["Si", 0.499, 0.4983, 0.0874], ["Si", 0.7552, 0.7481, 0.0847], ["Si", 0.1316, 0.3756, 0.0465], ["Si", 0.3754, 0.116, 0.0469], ["Si", 0.1269, 0.8695, 0.0419], ["Si", 0.381, 0.6283, 0.0449], ["Si", 0.6182, 0.3735, 0.0438], ["Si", 0.8874, 0.133, 0.0373], ["Si", 0.6319, 0.8737, 0.041], ["Si", 0.8767, 0.6219, 0.0395], ["Si", 0.056, 0.2339, 0.9963], ["Si", 0.246, 0.0059, 0.0005], ["Si", 0.0267, 0.7265, 0.9962], ["Si", 0.2362, 0.5205, 0.005], ["Si", 0.5104, 0.2234, 0.0032], ["Si", 0.7319, 0.0275, 0.9989], ["Si", 0.5252, 0.7237, 0.9997], ["Si", 0.7251, 0.511, 0.0001], ["O", 0.1295, 0.6178, 0.9863], ["O", 0.814, 0.2519, 0.5614], ["O", 0.7407, 0.6063, 0.8894], ["O", 0.4556, 0.7645, 0.957], ["Zr", 0.6821, 0.1233, 0.7423], ["Ge", 0.2281, 0.7429, 0.856], ["Ge", 0.6196, 0.6764, 0.8639], ["Zr", 0.3018, 0.058, 0.5965], ["O", 0.5416, 0.1719, 0.7829], ["O", 0.0361, 0.6738, 0.7535], ["O", 0.3439, 0.8719, 0.5817], ["Zr", 0.1643, 0.3227, 0.8061], ["O", 0.4573, 0.4093, 0.6478], ["O", 0.1279, 0.1036, 0.6065], ["O", 0.1687, 0.4718, 0.763], ["O", 0.1137, 0.6167, 0.4457], ["Zr", 0.517, 0.5743, 0.6662], ["Zr", 0.6921, 0.749, 0.7542], ["O", 0.5911, 0.8915, 0.6408], ["O", 0.2811, 0.4538, 0.9626], ["O", 0.9834, 0.7866, 0.9521], ["O", 0.9432, 0.7235, 0.5524], ["O", 0.4805, 0.2642, 0.8728], ["O", 0.0453, 0.1712, 0.8293], ["O", 0.7248, 0.3743, 0.847], ["Zr", 0.8564, 0.2311, 0.8235], ["O", 0.7432, 0.1019, 0.8527], ["O", 0.6694, 0.2797, 0.7001], ["O", 0.3786, 0.5483, 0.7181], ["O", 0.9811, 0.385, 0.8062], ["Ge", 0.4198, 0.8813, 0.92], ["O", 0.9433, 0.4377, 0.4636], ["O", 0.322, 0.8582, 0.8775], ["O", 0.3747, 0.0132, 0.7379], ["O", 0.9904, 0.5288, 0.9065], ["O", 0.0204, 0.0116, 0.9096], ["O", 0.0233, 0.4801, 0.5482], ["O", 0.6432, 0.131, 0.6091], ["O", 0.0635, 0.9252, 0.7428], ["O", 0.2565, 0.7852, 0.4791], ["O", 0.1201, 0.0823, 0.4468], ["O", 0.4014, 0.2759, 0.719], ["Ge", 0.5896, 0.4919, 0.5446], ["O", 0.004, 0.1936, 0.5167], ["O", 0.565, 0.4386, 0.7643], ["O", 0.834, 0.8529, 0.8807], ["O", 0.6528, 0.735, 0.8136], ["Zr", 0.0775, 0.1771, 0.8931], ["O", 0.7597, 0.9879, 0.9509], ["O", 0.6129, 0.6134, 0.4349], ["O", 0.2468, 0.1701, 0.7799], ["O", 0.7477, 0.288, 0.4824], ["O", 0.7481, 0.0493, 0.5198], ["Zr", 0.8396, 0.8475, 0.527], ["O", 0.7748, 0.4333, 0.9604], ["O", 0.2579, 0.7203, 0.8025], ["O", 0.7855, 0.5552, 0.7547], ["Ge", 0.4075, 0.4162, 0.7472], ["O", 0.5031, 0.7904, 0.5257], ["O", 0.6271, 0.9279, 0.7429], ["O", 0.3139, 0.9513, 0.9598], ["O", 0.5584, 0.0842, 0.6909], ["O", 0.9772, 0.2949, 0.6291], ["Zr", 0.612, 0.1652, 0.5477], ["O", 0.7104, 0.8401, 0.5742], ["O", 0.5587, 0.339, 0.5586], ["O", 0.6104, 0.1306, 0.4438], ["Zr", 0.7722, 0.9445, 0.6272], ["Ge", 0.9394, 0.9378, 0.787], ["Ge", 0.3952, 0.1584, 0.7601], ["O", 0.3264, 0.9698, 0.6551], ["Ge", 0.0362, 0.4283, 0.6524], ["O", 0.5166, 0.5534, 0.8557], ["O", 0.7601, 0.7661, 0.4774], ["O", 0.4591, 0.0652, 0.5489], ["Zr", 0.4866, 0.8961, 0.6964], ["O", 0.5005, 0.0269, 0.9112], ["O", 0.2611, 0.1414, 0.9021], ["Zr", 0.8794, 0.3947, 0.5224], ["O", 0.3769, 0.2064, 0.6237], ["O", 0.9678, 0.4275, 0.7027], ["O", 0.7709, 0.2986, 0.7668], ["O", 0.1769, 0.3497, 0.8686], ["O", 0.4207, 0.7191, 0.6406], ["O", 0.5708, 0.8185, 0.8882], ["O", 0.2414, 0.2622, 0.483], ["O", 0.3084, 0.8053, 0.7117], ["Zr", 0.1604, 0.4776, 0.9134], ["Ge", 0.3115, 0.3809, 0.6119], ["O", 0.1039, 0.898, 0.663], ["O", 0.3641, 0.3807, 0.7995], ["Zr", 0.2008, 0.0012, 0.7095], ["Ge", 0.705, 0.4188, 0.7322], ["Zr", 0.971, 0.5038, 0.7581], ["O", 0.56, 0.7206, 0.7104], ["O", 0.0592, 0.2965, 0.9498], ["Ge", 0.9816, 0.8587, 0.9013], ["O", 0.3943, 0.3931, 0.4399], ["Ge", 0.0218, 0.1481, 0.6461], ["Ge", 0.8816, 0.1161, 0.5439], ["O", 0.4453, 0.2488, 0.9582], ["O", 0.197, 0.4162, 0.6534], ["Zr", 0.7004, 0.9706, 0.8908], ["O", 0.6721, 0.5074, 0.6852], ["O", 0.8551, 0.828, 0.7482], ["O", 0.1141, 0.1505, 0.6921], ["O", 0.5554, 0.5935, 0.5877], ["Zr", 0.9881, 0.7929, 0.6995], ["O", 0.0748, 0.7871, 0.8638], ["O", 0.1355, 0.6722, 0.6829], ["O", 0.6273, 0.6196, 0.9869], ["Zr", 0.364, 0.8971, 0.5145], ["Zr", 0.2403, 0.7777, 0.6416], ["Zr", 0.5292, 0.7849, 0.5873], ["O", 0.6248, 0.1311, 0.9954], ["Ge", 0.1475, 0.1391, 0.4981], ["Zr", 0.2252, 0.6581, 0.7437], ["O", 0.5065, 0.5107, 0.4964], ["Zr", 0.5458, 0.3871, 0.8334], ["O", 0.9675, 0.557, 0.6278], ["O", 0.9099, 0.2769, 0.8854], ["O", 0.8828, 0.0705, 0.656], ["Zr", 0.8311, 0.4483, 0.8997], ["O", 0.1678, 0.6832, 0.5929], ["O", 0.7462, 0.5102, 0.5346], ["O", 0.8447, 0.0778, 0.7715], ["Ge", 0.4132, 0.1708, 0.9102], ["O", 0.2484, 0.6094, 0.8851], ["O", 0.4324, 0.9747, 0.4629], ["O", 0.8453, 0.8107, 0.6598], ["O", 0.9515, 0.9387, 0.4803], ["O", 0.1443, 0.1132, 0.9908], ["O", 0.2221, 0.0362, 0.5304], ["Ge", 0.0297, 0.6126, 0.5794], ["O", 0.9093, 0.9854, 0.5746], ["Zr", 0.5459, 0.2292, 0.653]]}, "definitions": "The barrier for holes is the channel's valence edge less the insulator's, and that for electrons is the insulator's conduction edge less the channel's. By our own rule, the glass's valence edge passes over one filled level for every 20 anions, which in oxides usually puts it 0.2 to 0.7 eV under the highest, and with nitrogen can put it further. Its conduction edge passes over up to as many empty levels that are spread over fewer than ten atoms.", "run_times": ["r²SCAN and HSE06 on the channel's crystal in our DFT code (8 atoms): 26 s on 16 vCPUs (Intel Xeon).", "melt, quench and vibrations of the glass with PET-MAD, 6 runs (105 atoms): 1,960 to 2,184 s each on 4 vCPUs (AMD EPYC).", "r²SCAN relaxation of the glass in our DFT code, 6 runs (105 atoms): 187 to 581 s each on 16 vCPUs (AMD EPYC, Intel Xeon).", "levels of the glass in our DFT code, once with HSE06 and twice with dielectric-dependent PBE0, 6 runs (105 atoms): 316 to 490 s each on 16 vCPUs (AMD EPYC).", "melt and quench of the insulator on the channel with PET-MAD, 10 runs (224 atoms): 482 to 1,218 s each on 16 vCPUs (AMD EPYC, Intel Xeon).", "r²SCAN relaxation of the stack in our DFT code, 10 runs (224 atoms): 126 to 474 s each on 16 vCPUs (AMD EPYC, Intel Xeon)."]}